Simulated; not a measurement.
{"pair": "F–Cl", "atomic_numbers": [9, 17], "series": ["Short-range repulsion between F and another atom", "Short-range repulsion between Cl and another atom"], "about": "The energy of two neutral atoms as they're pushed together, over that of the separate atoms in the same method. It sets how an ion scatters and slows in plasma etching, sputtering and implantation. Each value is that of the lowest electronic state found with the nuclei at rest. A real collision can be too fast to stay in that state, and can eject electrons, and in a solid the neighbours change the last few eV.", "method": "All-electron calculations in PySCF, spin-unrestricted, with scalar relativity (spin-free X2C), Gaussian nuclei, density fitting and no spin–orbit coupling. The basis is Dyall's uncontracted all-electron triple-zeta one, to which we added even-tempered diffuse functions, and d and f functions in its gaps. It has no counterpoise correction. Of the functionals, r²SCAN is the main one, and only ωB97M-V has a term for dispersion.", "search": "At each distance r²SCAN searched the spins and the numbers of filled σ, π, δ and φ orbitals, in the like double-zeta basis, with real orbitals and the symmetry C2v. It moved one electron at a time, tried the neighbouring distances' configurations and orbitals, and tried opposite spins on the two atoms. The other methods ranked up to twelve of its configurations within 2 eV of its lowest, in that basis. Its own lowest few and each of theirs were then run in the triple-zeta basis, where each method gives its lowest. They all start from r²SCAN's orbitals, so they can miss a state that it puts higher or lacks, as where Hartree–Fock would part the two spins further, or slide into another of the same symmetry. No solution's stability was tested, so one may be a saddle point, and too high. For each free atom, up to eight within 2 eV were run in every method. A d-block atom was also run from every high-spin filling of its s and d orbitals, and of their hybrids. Under about 100 eV, Hartree–Fock then made a like search of its own for the pair, and gives the lower of its two results. MP2 and CCSD(T) weren't run on that search's states.", "correlated_methods": "CCSD(T) is unrestricted MP2 in the triple-zeta basis, plus the difference between CCSD(T) and MP2 in the double-zeta one, without its highest empty orbitals. For the pair it's the lowest over the configurations that are lowest in r²SCAN, ωB97M-V or MP2. A run with an amplitude over 0.6 has broken down, and isn't counted, for the pair or for an atom. CCSD(T) also needs the same Hartree–Fock determinant in both bases. So under 100 eV it isn't given where a jump in the difference between their MP2 correlation energies suggests otherwise, as at about 0.2% of points. MP2 and CCSD(T) correlate all 26 electrons.", "formulas": "ZBL, Kr–C and Molière aren't calculations of this pair. They're the general screened Coulomb formulas that simulators of sputtering and implantation use, with the last two on Firsov's screening length, as in SDTrimSP's manual (Mutzke et al., report IPP 2019-02).", "numerical_checks": "A sample of 89 pairs was searched again, about twice as widely. Atoms with open d shells are the hardest to search, and there is one such atom in 39 of those pairs, and two in 14. Of the sample's 1845 distances, the second search was over 0.05 eV lower at 5 (at worst by 0.08 eV, for Mg–La at 2.2 Å, or 4% of its energy of 2.11 eV), and the first at 4 (at worst by 0.12 eV, for Br–Zr at 2 Å, or 7.1% of its energy of -1.67 eV). At 24 test geometries of 12 pairs, a much finer grid, exact integrals on the same density, and dropping fewer nearly dependent functions each moved r²SCAN's repulsion by at most 0.004 eV, and at most 0.7%.", "lab_check": "This sort of pair hasn't been checked against measurements, which we have only for pairs of noble gases. Pairs of noble gases missed our check against 26 curves of 14 pairs, which were fitted to the scattering of fast beams between 1954 and 1974, and mostly come from one review (Leonas, Sov. Phys. Usp. 15, 266 (1973)). At the middles of those curves, from 0.4 to 78 eV, r²SCAN's closest approach is off by a mean 5.4% (the mark was 5%, the signed mean is +3.7% and the worst 13%), CCSD(T)'s by 5.4% and the ZBL formula's by 9.7%. In its changes between pairs, of a mean 0.61 Å, r²SCAN is off by 21% (the mark was a third), with the right sign in 219 of the 222 over 0.1 Å.", "free_atoms_in_r²SCAN": {"F": {"spin": 1, "highest_filled_level_eV": -10.77}, "Cl": {"spin": 1, "highest_filled_level_eV": -8.44}}, "energies_eV": [{"distance_Å": 0.1, "r²SCAN": 11319.8, "LDA": 11308.6, "PBE0": 11319.1, "ωB97M-V": 11322.4, "Hartree–Fock": 11330.6, "MP2": 11320.8, "CCSD(T)": 11322.6, "ZBL": 10890.9, "Kr–C": 11310.9, "Molière": 10797.3}, {"distance_Å": 0.125, "r²SCAN": 7948.3, "LDA": 7936.5, "PBE0": 7947.3, "ωB97M-V": 7950.4, "Hartree–Fock": 7958.5, "MP2": 7949.5, "CCSD(T)": 7951.1, "ZBL": 7580.3, "Kr–C": 7898.2, "Molière": 7554.5}, {"distance_Å": 0.15, "r²SCAN": 5868.6, "LDA": 5857.0, "PBE0": 5867.8, "ωB97M-V": 5870.6, "Hartree–Fock": 5878.3, "MP2": 5870.3, "CCSD(T)": 5871.4, "ZBL": 5537.5, "Kr–C": 5795.9, "Molière": 5551.6}, {"distance_Å": 0.2, "r²SCAN": 3477.2, "LDA": 3467.1, "PBE0": 3476.3, "ωB97M-V": 3478.7, "Hartree–Fock": 3484.9, "MP2": 3478.6, "CCSD(T)": 3479.4, "ZBL": 3244.5, "Kr–C": 3441.8, "Molière": 3309.3}, {"distance_Å": 0.25, "r²SCAN": 2191.4, "LDA": 2183.3, "PBE0": 2190.7, "ωB97M-V": 2192.6, "Hartree–Fock": 2196.8, "MP2": 2191.9, "CCSD(T)": 2192.5, "ZBL": 2061.3, "Kr–C": 2225.3, "Molière": 2158.1}, {"distance_Å": 0.3, "r²SCAN": 1450.3, "LDA": 1443.3, "PBE0": 1449.7, "ωB97M-V": 1451.3, "Hartree–Fock": 1454.5, "MP2": 1450.5, "CCSD(T)": 1450.9, "ZBL": 1381.9, "Kr–C": 1520.6, "Molière": 1497.1}, {"distance_Å": 0.35, "r²SCAN": 1005.8, "LDA": 999.2, "PBE0": 1005.2, "ωB97M-V": 1006.5, "Hartree–Fock": 1009.3, "MP2": 1005.9, "CCSD(T)": 1006.2, "ZBL": 963.7, "Kr–C": 1080.2, "Molière": 1086.3}, {"distance_Å": 0.4, "r²SCAN": 728.5, "LDA": 722.2, "PBE0": 727.8, "ωB97M-V": 728.9, "Hartree–Fock": 731.9, "MP2": 728.6, "CCSD(T)": 728.8, "ZBL": 693.0, "Kr–C": 789.8, "Molière": 815.1}, {"distance_Å": 0.45, "r²SCAN": 547.5, "LDA": 541.7, "PBE0": 546.9, "ωB97M-V": 547.8, "Hartree–Fock": 550.8, "MP2": 547.8, "CCSD(T)": 547.9, "ZBL": 510.9, "Kr–C": 590.7, "Molière": 627.4}, {"distance_Å": 0.5, "r²SCAN": 421.5, "LDA": 416.5, "PBE0": 421.1, "ωB97M-V": 421.9, "Hartree–Fock": 425.7, "MP2": 421.7, "CCSD(T)": 422.2, "ZBL": 384.4, "Kr–C": 449.9, "Molière": 492.5}, {"distance_Å": 0.6, "r²SCAN": 243.5, "LDA": 239.9, "PBE0": 243.1, "ωB97M-V": 243.6, "Hartree–Fock": 246.1, "MP2": 243.3, "CCSD(T)": 243.6, "ZBL": 228.6, "Kr–C": 272.8, "Molière": 316.7}, {"distance_Å": 0.7, "r²SCAN": 134.2, "LDA": 131.5, "PBE0": 134.0, "ωB97M-V": 134.3, "Hartree–Fock": 136.1, "MP2": 134.0, "CCSD(T)": 134.2, "ZBL": 143.1, "Kr–C": 173.2, "Molière": 211.8}, {"distance_Å": 0.8, "r²SCAN": 73.43, "LDA": 71.19, "PBE0": 73.29, "ωB97M-V": 73.51, "Hartree–Fock": 75.04, "MP2": 73.2, "CCSD(T)": 73.46, "ZBL": 93.0, "Kr–C": 114.0, "Molière": 145.4}, {"distance_Å": 0.9, "r²SCAN": 39.69, "LDA": 37.71, "PBE0": 39.58, "ωB97M-V": 39.74, "Hartree–Fock": 41.27, "MP2": 39.48, "CCSD(T)": 39.74, "ZBL": 62.26, "Kr–C": 77.25, "Molière": 101.7}, {"distance_Å": 1.0, "r²SCAN": 20.72, "LDA": 18.88, "PBE0": 20.6, "ωB97M-V": 20.71, "Hartree–Fock": 22.32, "MP2": 20.5, "CCSD(T)": 20.77, "ZBL": 42.66, "Kr–C": 53.58, "Molière": 72.13}, {"distance_Å": 1.1, "r²SCAN": 9.929, "LDA": 8.198, "PBE0": 9.813, "ωB97M-V": 9.879, "Hartree–Fock": 11.59, "MP2": 9.703, "CCSD(T)": 9.969, "ZBL": 29.8, "Kr–C": 37.88, "Molière": 51.7}, {"distance_Å": 1.2, "r²SCAN": 3.791, "LDA": 2.144, "PBE0": 3.686, "ωB97M-V": 3.709, "Hartree–Fock": 5.53, "MP2": 3.558, "CCSD(T)": 3.823, "ZBL": 21.16, "Kr–C": 27.19, "Molière": 37.38}, {"distance_Å": 1.3, "r²SCAN": 0.352, "LDA": -1.223, "PBE0": 0.272, "ωB97M-V": 0.255, "Hartree–Fock": 2.198, "MP2": 0.125, "CCSD(T)": 0.387, "ZBL": 15.25, "Kr–C": 19.77, "Molière": 27.22}, {"distance_Å": 1.4, "r²SCAN": -1.491, "LDA": -3.007, "PBE0": -1.535, "ωB97M-V": -1.587, "Hartree–Fock": 0.488, "MP2": -1.7, "CCSD(T)": -1.444, "ZBL": 11.12, "Kr–C": 14.53, "Molière": 19.94}, {"distance_Å": 1.5, "r²SCAN": -2.378, "LDA": -3.847, "PBE0": -2.379, "ωB97M-V": -2.462, "Hartree–Fock": -0.245, "MP2": -2.562, "CCSD(T)": -2.316, "ZBL": 8.211, "Kr–C": 10.76, "Molière": 14.68}], "closest_approach": {"about": "The turning point of a head-on collision with that energy in the centre-of-mass frame, by interpolating each method's energies.", "values": [{"energy_eV": 1, "distance_Å": {"r²SCAN": 1.276, "LDA": 1.228, "PBE0": 1.273, "ωB97M-V": 1.272, "Hartree–Fock": 1.361, "MP2": 1.268, "CCSD(T)": 1.277, "ZBL": 2.304, "Kr–C": 2.361, "Molière": 2.43}, "formulas'_errors_in_%_of_r²SCAN's_distance": {"ZBL": 80.6, "Kr–C": 85.1, "Molière": 90.5}, "of_the_methods_but_Hartree–Fock": {"spread_in_%_of_r²SCAN's_distance": 3.8, "against_ZBL": "all stop the atoms closer together"}}, {"energy_eV": 3, "distance_Å": {"r²SCAN": 1.218, "LDA": 1.182, "PBE0": 1.216, "ωB97M-V": 1.216, "Hartree–Fock": 1.27, "MP2": 1.213, "CCSD(T)": 1.219, "ZBL": 1.859, "Kr–C": 1.951, "Molière": 2.04}, "formulas'_errors_in_%_of_r²SCAN's_distance": {"ZBL": 52.6, "Kr–C": 60.1, "Molière": 67.4}, "of_the_methods_but_Hartree–Fock": {"spread_in_%_of_r²SCAN's_distance": 3.1, "against_ZBL": "all stop the atoms closer together"}}, {"energy_eV": 10, "distance_Å": {"r²SCAN": 1.099, "LDA": 1.079, "PBE0": 1.098, "ωB97M-V": 1.098, "Hartree–Fock": 1.121, "MP2": 1.096, "CCSD(T)": 1.1, "ZBL": 1.435, "Kr–C": 1.525, "Molière": 1.628}, "formulas'_errors_in_%_of_r²SCAN's_distance": {"ZBL": 30.5, "Kr–C": 38.7, "Molière": 48.1}, "of_the_methods_but_Hartree–Fock": {"spread_in_%_of_r²SCAN's_distance": 1.9, "against_ZBL": "all stop the atoms closer together"}}, {"energy_eV": 30, "distance_Å": {"r²SCAN": 0.944, "LDA": 0.934, "PBE0": 0.943, "ωB97M-V": 0.944, "Hartree–Fock": 0.952, "MP2": 0.943, "CCSD(T)": 0.944, "ZBL": 1.098, "Kr–C": 1.17, "Molière": 1.269}, "formulas'_errors_in_%_of_r²SCAN's_distance": {"ZBL": 16.3, "Kr–C": 23.9, "Molière": 34.4}, "of_the_methods_but_Hartree–Fock": {"spread_in_%_of_r²SCAN's_distance": 1.1, "against_ZBL": "all stop the atoms closer together"}}, {"energy_eV": 100, "distance_Å": {"r²SCAN": 0.749, "LDA": 0.745, "PBE0": 0.749, "ωB97M-V": 0.749, "Hartree–Fock": 0.752, "MP2": 0.749, "CCSD(T)": 0.749, "ZBL": 0.783, "Kr–C": 0.833, "Molière": 0.905}, "formulas'_errors_in_%_of_r²SCAN's_distance": {"ZBL": 4.5, "Kr–C": 11.2, "Molière": 20.8}, "of_the_methods_but_Hartree–Fock": {"spread_in_%_of_r²SCAN's_distance": 0.6, "against_ZBL": "all stop the atoms closer together"}}, {"energy_eV": 300, "distance_Å": {"r²SCAN": 0.563, "LDA": 0.56, "PBE0": 0.562, "ωB97M-V": 0.563, "Hartree–Fock": 0.565, "MP2": 0.563, "CCSD(T)": 0.563, "ZBL": 0.546, "Kr–C": 0.58, "Molière": 0.613}, "formulas'_errors_in_%_of_r²SCAN's_distance": {"ZBL": -2.9, "Kr–C": 3.1, "Molière": 9.0}, "of_the_methods_but_Hartree–Fock": {"spread_in_%_of_r²SCAN's_distance": 0.5, "against_ZBL": "all stop the atoms farther apart"}}, {"energy_eV": 1000, "distance_Å": {"r²SCAN": 0.3508, "LDA": 0.3499, "PBE0": 0.3508, "ωB97M-V": 0.3509, "Hartree–Fock": 0.3514, "MP2": 0.3509, "CCSD(T)": 0.3509, "ZBL": 0.3447, "Kr–C": 0.3619, "Molière": 0.3639}, "formulas'_errors_in_%_of_r²SCAN's_distance": {"ZBL": -1.8, "Kr–C": 3.2, "Molière": 3.7}, "of_the_methods_but_Hartree–Fock": {"spread_in_%_of_r²SCAN's_distance": 0.3, "against_ZBL": "all stop the atoms farther apart"}}, {"energy_eV": 3000, "distance_Å": {"r²SCAN": 0.2154, "LDA": 0.2151, "PBE0": 0.2154, "ωB97M-V": 0.2154, "Hartree–Fock": 0.2156, "MP2": 0.2154, "CCSD(T)": 0.2155, "ZBL": 0.2081, "Kr–C": 0.2149, "Molière": 0.2107}, "formulas'_errors_in_%_of_r²SCAN's_distance": {"ZBL": -3.4, "Kr–C": -0.2, "Molière": -2.2}, "of_the_methods_but_Hartree–Fock": {"spread_in_%_of_r²SCAN's_distance": 0.2, "against_ZBL": "all stop the atoms farther apart"}}]}, "momentum_transfer_cross_section": {"about": "The classical scattering integral of 1 − cos θ over the impact area, at that energy in the centre-of-mass frame, by our own quadrature. A calculated curve counts only where it's positive, so the pair's attraction is left out. The nuclear stopping is the energy that the moving atom loses to one at rest, integrated over the impact area, and so is that area times half its loss in a head-on collision. It's for the elements' mean masses, and leaves out electronic stopping.", "values": [{"energy_eV": 100, "area_Å²": {"r²SCAN": 2.07, "LDA": 2.04, "PBE0": 2.07, "ωB97M-V": 2.07, "Hartree–Fock": 2.08, "MP2": 2.07, "CCSD(T)": 2.07, "ZBL": 2.4, "Kr–C": 2.73, "Molière": 3.24}, "formulas'_errors_in_%_of_r²SCAN's_area": {"ZBL": 16.2, "Kr–C": 32.0, "Molière": 56.6}, "nuclear_stopping": {"F on Cl": {"energy_in_the_laboratory_eV": 154, "eV_Å²": {"r²SCAN": 144.0, "ZBL": 168.0}}, "Cl on F": {"energy_in_the_laboratory_eV": 287, "eV_Å²": {"r²SCAN": 269.0, "ZBL": 313.0}}}}, {"energy_eV": 300, "area_Å²": {"r²SCAN": 1.24, "LDA": 1.23, "PBE0": 1.24, "ωB97M-V": 1.24, "Hartree–Fock": 1.25, "MP2": 1.24, "CCSD(T)": 1.24, "ZBL": 1.22, "Kr–C": 1.39, "Molière": 1.6}, "formulas'_errors_in_%_of_r²SCAN's_area": {"ZBL": -1.5, "Kr–C": 11.4, "Molière": 28.6}, "nuclear_stopping": {"F on Cl": {"energy_in_the_laboratory_eV": 461, "eV_Å²": {"r²SCAN": 260.0, "ZBL": 256.0}}, "Cl on F": {"energy_in_the_laboratory_eV": 860, "eV_Å²": {"r²SCAN": 486.0, "ZBL": 478.0}}}}, {"energy_eV": 1000, "area_Å²": {"r²SCAN": 0.551, "LDA": 0.547, "PBE0": 0.551, "ωB97M-V": 0.552, "Hartree–Fock": 0.553, "MP2": 0.551, "CCSD(T)": 0.552, "ZBL": 0.519, "Kr–C": 0.58, "Molière": 0.615}, "formulas'_errors_in_%_of_r²SCAN's_area": {"ZBL": -5.8, "Kr–C": 5.2, "Molière": 11.6}, "nuclear_stopping": {"F on Cl": {"energy_in_the_laboratory_eV": 1536, "eV_Å²": {"r²SCAN": 385.0, "ZBL": 362.0}}, "Cl on F": {"energy_in_the_laboratory_eV": 2866, "eV_Å²": {"r²SCAN": 718.0, "ZBL": 676.0}}}}, {"energy_eV": 3000, "area_Å²": {"r²SCAN": 0.219, "LDA": 0.218, "PBE0": 0.219, "ωB97M-V": 0.219, "Hartree–Fock": 0.22, "MP2": 0.219, "CCSD(T)": 0.219, "ZBL": 0.207, "Kr–C": 0.225, "Molière": 0.222}, "formulas'_errors_in_%_of_r²SCAN's_area": {"ZBL": -5.7, "Kr–C": 2.5, "Molière": 1.3}, "nuclear_stopping": {"F on Cl": {"energy_in_the_laboratory_eV": 4608, "eV_Å²": {"r²SCAN": 459.0, "ZBL": 433.0}}, "Cl on F": {"energy_in_the_laboratory_eV": 8598, "eV_Å²": {"r²SCAN": 856.0, "ZBL": 807.0}}}}]}, "electronic_states": {"about": "In r²SCAN. The screening is the energy as a share of the bare nuclei's repulsion. The spin is the excess of electrons with one spin over those with the other, or 2S. Where S² is well over S(S + 1), the determinant mixes several spin states, and its spin needn't be the true ground state's. Other methods' spins are given where their lowest configuration's differs. A dipole is positive if the second atom's end is. The next configuration's energy is over the lowest's, and is given only where one that was run lies within 1 eV. It has to differ in its numbers of σ, π, δ or φ electrons, or of doubly filled orbitals.", "values": [{"distance_Å": 0.1, "screening": 0.514, "electrons": "13 σ, 12 π, 1 δ", "spin": 2, "S²": 2.0, "highest_filled_level_eV": -2.94, "dipole_D": 3.26, "starts_tried": 16}, {"distance_Å": 0.125, "screening": 0.451, "electrons": "13 σ, 12 π, 1 δ", "spin": 2, "S²": 2.0, "highest_filled_level_eV": -2.03, "dipole_D": 2.73, "starts_tried": 15}, {"distance_Å": 0.15, "screening": 0.4, "electrons": "13 σ, 12 π, 1 δ", "spin": 2, "S²": 2.0, "highest_filled_level_eV": -1.64, "dipole_D": 2.26, "spin_in_other_methods": {"ωB97M-V": 0, "Hartree–Fock": 0, "MP2": 0, "CCSD(T)": 0}, "next_configuration_eV": 0.54, "starts_tried": 12}, {"distance_Å": 0.2, "screening": 0.316, "electrons": "13 σ, 12 π, 1 δ", "spin": 2, "S²": 2.0, "highest_filled_level_eV": -1.71, "dipole_D": 1.65, "spin_in_other_methods": {"LDA": 0, "PBE0": 0, "ωB97M-V": 0, "Hartree–Fock": 0, "MP2": 0, "CCSD(T)": 0}, "next_configuration_eV": 0.11, "starts_tried": 10}, {"distance_Å": 0.25, "screening": 0.249, "electrons": "13 σ, 12 π, 1 δ", "spin": 2, "S²": 2.0, "highest_filled_level_eV": -2.13, "dipole_D": 1.35, "spin_in_other_methods": {"LDA": 0, "PBE0": 0, "ωB97M-V": 0, "Hartree–Fock": 0, "MP2": 0, "CCSD(T)": 0}, "next_configuration_eV": 0.33, "starts_tried": 12}, {"distance_Å": 0.3, "screening": 0.197, "electrons": "13 σ, 12 π, 1 δ", "spin": 2, "S²": 2.0, "highest_filled_level_eV": -2.48, "dipole_D": 1.21, "spin_in_other_methods": {"ωB97M-V": 0, "MP2": 0, "CCSD(T)": 0}, "next_configuration_eV": 0.57, "starts_tried": 13}, {"distance_Å": 0.35, "screening": 0.16, "electrons": "13 σ, 12 π, 1 δ", "spin": 2, "S²": 2.0, "highest_filled_level_eV": -2.6, "dipole_D": 1.01, "spin_in_other_methods": {"LDA": 0, "ωB97M-V": 0, "MP2": 0, "CCSD(T)": 0}, "next_configuration_eV": 0.43, "starts_tried": 13}, {"distance_Å": 0.4, "screening": 0.132, "electrons": "14 σ, 12 π", "spin": 0, "S²": 0.35, "highest_filled_level_eV": -4.01, "dipole_D": 1.44, "next_configuration_eV": 0.51, "starts_tried": 10}, {"distance_Å": 0.45, "screening": 0.112, "electrons": "14 σ, 12 π", "spin": 0, "S²": 0.23, "highest_filled_level_eV": -4.13, "dipole_D": -0.25, "next_configuration_eV": 0.72, "starts_tried": 10}, {"distance_Å": 0.5, "screening": 0.0957, "electrons": "14 σ, 12 π", "spin": 0, "S²": 0.0, "highest_filled_level_eV": -4.86, "dipole_D": -2.32, "starts_tried": 6}, {"distance_Å": 0.6, "screening": 0.0663, "electrons": "14 σ, 12 π", "spin": 0, "S²": 0.0, "highest_filled_level_eV": -5.36, "dipole_D": -4.22, "starts_tried": 6}, {"distance_Å": 0.7, "screening": 0.0427, "electrons": "14 σ, 12 π", "spin": 0, "S²": 0.0, "highest_filled_level_eV": -4.69, "dipole_D": -4.6, "starts_tried": 6}, {"distance_Å": 0.8, "screening": 0.0267, "electrons": "14 σ, 12 π", "spin": 0, "S²": 0.0, "highest_filled_level_eV": -4.6, "dipole_D": -4.39, "starts_tried": 5}, {"distance_Å": 0.9, "screening": 0.0162, "electrons": "14 σ, 12 π", "spin": 0, "S²": 0.0, "highest_filled_level_eV": -4.81, "dipole_D": -3.76, "starts_tried": 5}, {"distance_Å": 1.0, "screening": 0.0094, "electrons": "14 σ, 12 π", "spin": 0, "S²": 0.0, "highest_filled_level_eV": -5.23, "dipole_D": -2.93, "starts_tried": 5}, {"distance_Å": 1.1, "screening": 0.00496, "electrons": "14 σ, 12 π", "spin": 0, "S²": 0.0, "highest_filled_level_eV": -5.75, "dipole_D": -2.09, "starts_tried": 5}, {"distance_Å": 1.2, "screening": 0.00207, "electrons": "14 σ, 12 π", "spin": 0, "S²": 0.0, "highest_filled_level_eV": -6.3, "dipole_D": -1.33, "starts_tried": 5}, {"distance_Å": 1.3, "screening": 0.000208, "electrons": "14 σ, 12 π", "spin": 0, "S²": 0.0, "highest_filled_level_eV": -6.83, "dipole_D": -0.68, "starts_tried": 5}, {"distance_Å": 1.4, "screening": -0.000948, "electrons": "14 σ, 12 π", "spin": 0, "S²": 0.0, "highest_filled_level_eV": -7.31, "dipole_D": -0.14, "starts_tried": 5}, {"distance_Å": 1.5, "screening": -0.00162, "electrons": "14 σ, 12 π", "spin": 0, "S²": 0.0, "highest_filled_level_eV": -7.73, "dipole_D": 0.3, "starts_tried": 5}]}, "convergence_with_the_basis": [{"distance_Å": 0.2, "r²SCAN_eV": {"double_zeta": 3493.8, "triple_zeta": 3477.2, "quadruple_zeta": 3476.3}, "triple_over_quadruple_in_%": 0.0}, {"distance_Å": 0.6, "r²SCAN_eV": {"double_zeta": 246.1, "triple_zeta": 243.5, "quadruple_zeta": 243.3}, "triple_over_quadruple_in_%": 0.1}, {"distance_Å": 0.9, "r²SCAN_eV": {"double_zeta": 40.43, "triple_zeta": 39.69, "quadruple_zeta": 39.64}, "triple_over_quadruple_in_%": 0.1}, {"distance_Å": 1.2, "r²SCAN_eV": {"double_zeta": 4.147, "triple_zeta": 3.791, "quadruple_zeta": 3.774}, "triple_over_quadruple_in_%": 0.5}], "against_VASP": {"about": "How close VASP's PAW files can come. These are other runs than those above: r²SCAN without spin and with Fermi smearing of 0.3 eV, for the pair and its atoms, so that both codes treat spin and occupations alike. The values are free energies. VASP had its PBE-made files, a cubic box of 11 Å and the stated cutoff. Its error is against PySCF with all electrons, and includes those of its frozen cores, its overlapping spheres, its cutoff and its box, and that of PySCF's basis. The box's reached 3.5% in tests with Cs, at 3 eV. VASP's error is given as a percentage only where the all-electron repulsion is over 3 eV. A null is a run that didn't converge or finish, as VASP's may not where its spheres overlap far.", "values": [{"distance_Å": 0.6, "all_electrons_eV": 243.1, "VASP_eV": {"F and Cl at 400 eV": 218.1, "F_h_GW and Cl_h at 900 eV": 215.4}, "error_in_%": {"F and Cl at 400 eV": -10.3, "F_h_GW and Cl_h at 900 eV": -11.4}}, {"distance_Å": 0.7, "all_electrons_eV": 133.8, "VASP_eV": {"F and Cl at 400 eV": 120.1, "F_h_GW and Cl_h at 900 eV": 120.3}, "error_in_%": {"F and Cl at 400 eV": -10.3, "F_h_GW and Cl_h at 900 eV": -10.1}}, {"distance_Å": 0.8, "all_electrons_eV": 73.02, "VASP_eV": {"F and Cl at 400 eV": 64.63, "F_h_GW and Cl_h at 900 eV": 67.05}, "error_in_%": {"F and Cl at 400 eV": -11.5, "F_h_GW and Cl_h at 900 eV": -8.2}}, {"distance_Å": 0.9, "all_electrons_eV": 39.28, "VASP_eV": {"F and Cl at 400 eV": 34.05, "F_h_GW and Cl_h at 900 eV": 36.89}, "error_in_%": {"F and Cl at 400 eV": -13.3, "F_h_GW and Cl_h at 900 eV": -6.1}}, {"distance_Å": 1.0, "all_electrons_eV": 20.3, "VASP_eV": {"F and Cl at 400 eV": 17.37, "F_h_GW and Cl_h at 900 eV": 19.38}, "error_in_%": {"F and Cl at 400 eV": -14.4, "F_h_GW and Cl_h at 900 eV": -4.6}}, {"distance_Å": 1.1, "all_electrons_eV": 9.514, "VASP_eV": {"F and Cl at 400 eV": 8.127, "F_h_GW and Cl_h at 900 eV": 9.131}, "error_in_%": {"F and Cl at 400 eV": -14.6, "F_h_GW and Cl_h at 900 eV": -4.0}}, {"distance_Å": 1.2, "all_electrons_eV": 3.377, "VASP_eV": {"F and Cl at 400 eV": 2.829, "F_h_GW and Cl_h at 900 eV": 3.191}, "error_in_%": {"F and Cl at 400 eV": -16.2, "F_h_GW and Cl_h at 900 eV": -5.5}}, {"distance_Å": 1.3, "all_electrons_eV": -0.063, "VASP_eV": {"F and Cl at 400 eV": -0.245, "F_h_GW and Cl_h at 900 eV": -0.162}}, {"distance_Å": 1.4, "all_electrons_eV": -1.906, "VASP_eV": {"F and Cl at 400 eV": -1.964, "F_h_GW and Cl_h at 900 eV": -1.962}}, {"distance_Å": 1.5, "all_electrons_eV": -2.793, "VASP_eV": {"F and Cl at 400 eV": -2.816, "F_h_GW and Cl_h at 900 eV": -2.825}}, {"distance_Å": 1.6, "all_electrons_eV": -3.103, "VASP_eV": {"F and Cl at 400 eV": -3.118, "F_h_GW and Cl_h at 900 eV": -3.121}}, {"distance_Å": 1.8, "all_electrons_eV": -2.841, "VASP_eV": {"F and Cl at 400 eV": -2.845, "F_h_GW and Cl_h at 900 eV": -2.847}}]}, "run_times": ["a free atom's levels in PySCF, in r²SCAN and then Hartree–Fock, to choose its frozen core, 2 runs (1 atoms): 2 to 3 s each on 16 vCPUs (AMD EPYC).", "all-electron runs of a free atom in PySCF: a search of its configurations in r²SCAN, and then LDA, PBE0, ωB97M-V, Hartree–Fock, MP2 and CCSD(T), 2 runs (1 atoms): 5 to 9 s each on 16 vCPUs (AMD EPYC).", "all-electron runs of the pair at each distance in PySCF: a search of its configurations in r²SCAN, and then LDA, PBE0, ωB97M-V, Hartree–Fock, MP2 and CCSD(T) (2 atoms): 544 s on 16 vCPUs (AMD EPYC).", "a search of the pair's configurations, in all-electron Hartree–Fock in PySCF (2 atoms): 22 s on 16 vCPUs (AMD EPYC).", "all-electron r²SCAN single points without spin in PySCF, of the pair and its atoms (2 atoms): 20 s on 16 vCPUs (AMD EPYC)."]}